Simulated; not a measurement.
{"formula": "Sr2CaPtO6", "space_group": "P2_1/c", "property": "Bader charges", "method": {"name": "r²SCAN, with Bader's analysis of the density", "program": "our DFT code", "known_error": "In our tests on over 100 crystals, our DFT code's and VASP's mean charges of an element differed by 0.01 e in the median, and by about 0.3 e at most, in perchlorates, where our DFT code's match a calculation with all the electrons."}, "notes": ["A Bader charge is not an oxidation state: in a salt it's usually smaller, and in an alloy it also counts how the atoms share the space.", "Our own script averages the atoms' charges, and gives any maximum of the density on a bond between two like atoms of a non-metal or metalloid to those atoms.", "Electrons between the atoms, as in an electride, count as an atom's unless the density has a maximum there.", "The values leave out spin–orbit coupling.", "The remaining notes are on the crystal's structure and ground state.", "Without a U, r²SCAN can turn an insulating oxide or halide with moments into a metal.", "The magnetic orders were compared without spin–orbit coupling, which is strong on Pt, and can change which is lowest.", "r²SCAN can give a metal moments that are too large, or that the real one lacks, and can choose the wrong order."], "caution": "The crystal's structure or ground state is in some doubt; see the notes after the results.", "values": {"mean_charges_e": {"Sr": 1.63, "Ca": 1.56, "Pt": 1.99, "O": -1.13}, "mean_basin_volumes_Å3": {"Sr": 16.6, "Ca": 10.8, "Pt": 11.0, "O": 13.8}}, "structure": {"cell": {"a": 5.76, "b": 5.857, "c": 9.974, "beta": 124.85}, "sites": [["Sr", "4e", 0.2597, 0.0439, 0.75], ["Ca", "2a", 0, 0, 0], ["Pt", "2d", 0.5, 0, 0.5], ["O", "4e", 0.1921, 0.0215, 0.2696], ["O", "4e", 0.2682, 0.6917, 0.0391], ["O", "4e", 0.3558, 0.229, 0.0436]], "relaxed_in": "r²SCAN", "starting_structure": "a calculated one from the Alexandria database"}, "ground_state": {"method": "r²SCAN", "program": "our DFT code", "energy_above_hull_meV_per_atom": 26, "magnetic_order": "ferromagnetic"}, "notes_on_the_results": {"notes": ["The remaining notes are on the crystal's structure and ground state.", "Spin–orbit coupling takes the ground state's density of states at the Fermi level from 0.38 to 0.26 per eV per atom.", "By the formula's charges, its Pt has four 5d electrons, and in an octahedron spin–orbit coupling usually leaves such an ion with no moment (J = 0). So the real crystal may well have no moments on Pt, and no order of them. In our tests K₂OsBr₆ and Ba₂YIrO₆ kept their moments even with the coupling, though both are really non-magnetic (Warzanowski et al., doi:10.1103/PhysRevB.108.125120, 2023; and Hammerath et al., arXiv:1707.06027, 2017)."]}, "run_times": {"this_property": ["Our DFT code, r²SCAN single point with Bader charges (20 atoms, 400 k-points, spin-polarised): 81 s on 16 vCPUs (AMD EPYC)."]}}